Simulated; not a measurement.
{"formula": "K2UAsS5", "space_group": "Cmc2_1", "property": "Bader charges", "method": {"name": "r²SCAN+rVV10, with Bader's analysis of the density", "program": "our DFT code", "known_error": "In our tests on over 100 crystals, our DFT code's and VASP's mean charges of an element differed by 0.01 e in the median, and by about 0.3 e at most, in perchlorates, where our DFT code's match a calculation with all the electrons."}, "notes": ["Sites are numbered by element in the order of the structure's list, and are given only where an element's atoms differ by 0.05 e or more.", "A Bader charge is not an oxidation state: in a salt it's usually smaller, and in an alloy it also counts how the atoms share the space.", "Our own script averages the atoms' charges, and gives any maximum of the density on a bond between two like atoms of a non-metal or metalloid to those atoms.", "The values leave out spin–orbit coupling.", "The remaining notes are on the crystal's structure and ground state.", "A partly filled 5f shell has several states in r²SCAN, and a calculation can end in one that is up to 0.1 eV per atom above the lowest, with another gap and another ranking of the magnetic orders.", "The ground state's moments on uranium are the spins alone, without the orbital moments that spin–orbit coupling brings. The real moments on uranium, and their order, may be quite different, or they may vanish.", "r²SCAN puts the filled 5f levels of uranium too high and the empty ones too low, so the real gap may be much wider than r²SCAN's.", "With spin–orbit coupling a gap in r²SCAN+rVV10 is usually too narrow, so it needn't be nearer the real one than the gap without.", "r²SCAN+rVV10 can choose the wrong magnetic order, or give one to a crystal that really has none."], "caution": "The crystal's structure or ground state is in some doubt; see the notes after the results.", "structure": {"cell": {"a": 4.175, "b": 17.491, "c": 13.451}, "sites": [["K", "4a", 0, 0.1037, 0], ["K", "4a", 0, 0.1369, 0.3479], ["U", "4a", 0, 0.2062, 0.6305], ["As", "4a", 0, 0.4581, 0.2358], ["S", "4a", 0, 0.0612, 0.6117], ["S", "4a", 0, 0.2835, 0.008], ["S", "4a", 0, 0.3246, 0.2614], ["S", "4a", 0, 0.3438, 0.6702], ["S", "4a", 0, 0.5002, 0.386]], "relaxed_in": "r²SCAN+rVV10", "starting_structure": "a calculated one from the Alexandria database"}, "values": {"mean_charges_e": {"K": 0.83, "U": 2.14, "As": 0.89, "S": -0.94}, "charges_of_unlike_sites_e": {"S1": -0.78, "S2": -1.09, "S3": -0.9, "S4": -1.04, "S5": -0.88}, "mean_basin_volumes_Å3": {"K": 21.1, "U": 19.1, "As": 20.4, "S": 32.8}}, "ground_state": {"method": "r²SCAN+rVV10", "program": "our DFT code", "energy_above_hull_meV_per_atom": 85, "magnetic_order": "antiferromagnetic"}, "notes_on_the_results": {"notes": ["The remaining notes are on the crystal's structure and ground state.", "The ground state's band edges weren't searched for again with spin–orbit coupling, so its gap with that may be too wide."]}, "run_times": {"this_property": ["Our DFT code, r²SCAN+rVV10 single point with Bader charges (36 atoms, 48 k-points, spin-polarised): 3.9 min on 16 vCPUs (Intel Xeon)."]}}